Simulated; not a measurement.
{"formula": "KAu(IO3)4", "space_group": "C2", "property": "point defect", "of": {"defect": "Au vacancy"}, "method": {"name": "HSE06 supercell at one k-point, with the atoms held where r²SCAN left them after a search in PBEsol, and corrected for its size", "program": "VASP 6.6.1, with our DFT code for the band gap and the permittivities, and pydefect 0.10.1 for the correction"}, "notes": ["Charges from +3 to −3 were calculated, in a supercell of 72 atoms whose images lie 10.0 Å apart. There, at one mean-value k-point, away from Γ, VASP relaxed 45 defect structures with PBEsol, and then, with r²SCAN, the best at each charge that the defect held. A relaxation stops, often at its first step in the second functional, once it is predicted to gain under 4 meV more in the first or 8 meV in the second, and that gain is counted. One that runs out of steps may have up to 50 meV left. The size correction (after Kumagai and Oba) uses a static permittivity of 6.8 to 11.2 by axis.", "The remaining notes are on the crystal's structure and ground state.", "In our tests on compounds of Rh, Ir, Pd, Pt or Au with oxygen or a halogen, the gap in r²SCAN was typically 30 to 50% narrower than HSE06's, which may itself be too wide."], "caution": "Some of these results are doubtful; see the notes after them.", "values": {"stable_charges": null, "transition_levels": null}, "structure": {"cell": {"a": 13.477, "b": 5.485, "c": 8.373, "beta": 108.96}, "sites": [["K", "2a", 0, -0.008, 0], ["Au", "2b", 0, 0.8187, 0.5], ["I", "4c", 0.1533, 0.506, 0.3423], ["I", "4c", 0.1786, 0.5553, 0.8341], ["O", "4c", 0.0263, 0.4297, 0.1983], ["O", "4c", 0.1029, 0.8366, 0.7308], ["O", "4c", 0.1177, 0.82, 0.4043], ["O", "4c", 0.15, 0.3466, 0.5291], ["O", "4c", 0.1984, 0.1473, 0.1888], ["O", "4c", 0.1962, 0.6819, 0.0409]], "relaxed_in": "r²SCAN", "starting_structure": "a calculated one from the Materials Project"}, "ground_state": {"method": "r²SCAN", "program": "our DFT code", "energy_above_hull_meV_per_atom": 0, "magnetic_order": "none"}, "notes_on_the_results": {"notes": ["VASP then ran HSE06 on seven of the defect's structures and on the perfect cell, with the atoms held. Those are the states that were stable in r²SCAN or might become so, and the hybrid hasn't tested any other charge. The valence-band top is the perfect cell's highest level, moved by r²SCAN's step from its k-point to the true top, and the gap of 3.7 eV is HSE06's by our DFT code. These values leave out spin–orbit coupling, which widens the ground state's gap by 0.02 eV.", "Its levels in HSE06 aren't settled, since not every run finished soundly.", "Counting from the valence-band top, the study from r²SCAN's energies, in the same gap, has (+3/+1) at 0.89 eV; (+1/−1) at 1.98 eV; (−1/−3) at 2.45 eV.", "These further numbers aren't settled. By HSE06's own states, at +3, +2, +1, 0, −1 and −3, (+3/+1) lies 0.97 eV above the valence-band top, (+1/−1) lies 1.59 eV below the conduction-band bottom and (−1/−3) lies 1.19 eV below the conduction-band bottom.", "Another form of this crystal is 2 meV per atom lower, so this one may be unstable to a distortion that this supercell can't hold."], "on_the_method": {"known_error": "This sort of defect wasn't checked systematically, but donors' levels deeper than 0.1 eV were 0.3 eV from measured ones on average, and anion vacancies' 0.5 eV."}}, "run_times": {"this_property": ["Our DFT code, r²SCAN single point (18 atoms, 36 k-points): 22 s on 4 vCPUs (Intel Xeon).", "Our DFT code, HSE06 single point with band energies (18 atoms, 36 k-points, bands at 3 k-points): 4.1 min on 16 vCPUs (Intel Xeon).", "Our DFT code, r²SCAN single point with band energies (18 atoms, 72 k-points, bands at 4 k-points): 38 s on 4 vCPUs (Intel Xeon).", "Our DFT code, r²SCAN DFPT Γ-point phonons, permittivity and Born charges with their ground state (18 atoms, 50 k-points, further k-points of its own for the field's response): 96 s on 16 vCPUs (Intel Xeon).", "pydefect, finite-size charge corrections, 56 runs: 2 to 4 s each on 4 vCPUs, summing to 2.2 min.", "Its runs, timed or not, include those on the perfect crystal, and the semilocal search for the defect's structures."]}}